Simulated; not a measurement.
{"material": "ZrO2 with Y on 6.25% of the cation sites and compensating vacancies on 1.56% of the O sites, as a (111) film at -2% biaxial strain", "wanted": "its permittivity, stiffness and piezoelectric constants", "series": ["Fluorite oxides with 2 Y on cation sites and 1 anion vacancy, in a cell of 32 formula units, as a (111) film at -2% strain: the host changes", "ZrO2 with 2 X on cation sites and 1 anion vacancy, in a cell of 32 formula units, as a (111) film at -2% strain: the element X changes", "ZrO2 with 2 Y on cation sites and 1 anion vacancy, in a cell of 32 formula units, as a (111) film: the strain changes", "ZrO2 with 2n Y on cation sites and n anion vacancies, in a cell of 32 formula units, as a (111) film at -2% strain: the number n changes"], "method": "Plane-wave PAW DFT in our DFT code, at 0 K, in a neutral periodic cell of 32 formula units, Zr30Y2O63, with a smooth cutoff centred at 570 eV (510 in HSE06). Structures were searched with the learned potential PET-MAD, and relaxed on the forces of r²SCAN+rVV10. The cations are in one fixed quasi-random arrangement. Vacancies and guest anions are on the lowest sites that a search of each stress-free phase found. The search for the tetragonal phase leans against forms in which Hf and Zr lose their eighth bond, so such a form can lie lower. The film is a bulk cell with no surfaces, whose plane is held at this strain from the same composition's stress-free polar phase (positive is tensile). It can stretch and shear out of that plane. The other phases are clamped to that plane, each in the lowest of the orientations that fit it best. One that wasn't found may last in an orientation that fits less well. Values in r²SCAN, PBEsol and LDA are each relaxed again in that functional, on its own lattice. Gaps are between the last filled and the first empty level on four k-points that include Γ, after a search for lower electronic states, and HSE06's are on the r²SCAN+rVV10 structures. Optical permittivities and Born charges are by perturbation theory, on k-points that our DFT code refines. The ions' harmonic response, the stiffness and the Berry phases are by finite differences on the k-point (¼, ¼, ¼).", "definitions": "Permittivities are relative and at fixed strain, stiffnesses are at fixed field, and piezoelectric constants are the proper ones. All are those of one domain, with no part from moving walls, hopping defects or a change of phase. Axes 1, 2 and 3 are x, y and z, which lie along or near each cell's a, b and c. In the polar phase a is the long axis, and c points along the polarisation as counted from the fluorite structure. The tetragonal phase has a cell like the fluorite's, and its fourfold axis is that of its largest shift, which is usually a. d33f is along the normal of the film, with the plane across it clamped. A mean is a third of the trace. Stiffnesses are the slopes of the stress in the strained state, and C13 is that of σ3. The effective polar frequency is that at which one vibration with all the Born charges' strength would give the ions' part of the permittivity. The shifts are means along axis 3, for a field or a strain along it, and linearity is tested only there. Coordinations are Hoppe's effective ones.", "known_errors": ["Mean errors of r²SCAN+rVV10 against measurements at room temperature, with marks that were set beforehand: monoclinic and polar fluorites' static permittivity, 17% on 4 values (mark 25%); bulk yttria-stabilised zirconia's static permittivity, 21% on 4 values (mark 20%) and 44% on 1 change with doping, which misses; doped tetragonal and cubic films' static permittivity, 41% on 6 values (mark 25%), which misses; yttria-stabilised zirconia's optical permittivity, 9% on 1 value (mark 10%).", "For HfO2 and its alloys alone, the sizes were off by these amounts: static permittivity −31 to +145% (8 values).", "For ZrO2 and its alloys alone, the sizes were off by these amounts: static permittivity −11 to +27% (6 values); optical permittivity +9% (1 value).", "Laboratories differ by up to about half on these permittivities. Stiffnesses, piezoelectric constants, strained films and uncompensated vacancies weren't checked against measurements.", "Against denser k-meshes, in one or two doped cells, the semilocal permittivities, stiffnesses and e33 moved by 0.2% at most, and the shears' e by under 2%, but the one k-point splits tetragonal HfO2's two equal principal values by up to 6%.", "In 16 polar cells VASP, along our DFT code's patterns of shifts, differed on average by 2.9% in the ions' part of ε33, 3.7% in e33 and 0.6% in C33.", "In 3 doped hafnias, the standard deviation between two or three quasi-random arrangements was 0 to 2% in the monoclinic phase's mean static permittivity, 1 to 5% in the polar one's, 18 to 39% in the tetragonal one's and 7 to 43% in e33.", "In 5 doped zirconias, the standard deviation between two or three quasi-random arrangements was 0 to 1% in the monoclinic phase's mean static permittivity, 1 to 10% in the polar one's, 2 to 7% in the tetragonal one's and 3 to 32% in e33."], "doubts": ["Some of these results are doubtful; see the notes after them."], "phases": {"polar orthorhombic (Pca2₁)": {"mean_static_permittivity": {"r²SCAN+rVV10": 24.4, "r²SCAN": 25.1, "PBEsol": 25.7, "LDA": 24.7}, "static_permittivity_normal_to_the_film": {"r²SCAN+rVV10": 24.9, "r²SCAN": 25.7, "PBEsol": 26.2, "LDA": 24.8}, "static_permittivity_11_22_33": {"r²SCAN+rVV10": [20.2, 24.8, 28.3], "r²SCAN": [20.7, 25.7, 28.9], "PBEsol": [21.4, 26.7, 29.1], "LDA": [20.2, 25.1, 28.7]}, "mean_optical_permittivity": {"r²SCAN+rVV10": 4.97, "r²SCAN": 4.95, "PBEsol": 5.42, "LDA": 5.41}, "e33_C_per_m2": {"r²SCAN+rVV10": -2.05, "r²SCAN": -1.71, "PBEsol": -1.9, "LDA": -2.36}, "e31_C_per_m2": {"r²SCAN+rVV10": -0.77, "r²SCAN": -0.91, "PBEsol": -0.65, "LDA": -0.27}, "e32_C_per_m2": {"r²SCAN+rVV10": -1.99, "r²SCAN": -1.89, "PBEsol": -1.85, "LDA": -1.94}, "e15_C_per_m2": {"r²SCAN+rVV10": -0.07, "r²SCAN": -0.1, "PBEsol": -0.07, "LDA": 0.02}, "e24_C_per_m2": {"r²SCAN+rVV10": 0.78, "r²SCAN": 0.8, "PBEsol": 0.84, "LDA": 0.87}, "d33f_pm_per_V": {"r²SCAN+rVV10": -3.87, "r²SCAN": -4.0, "PBEsol": -3.66, "LDA": -3.46}, "C11_C22_C33_GPa": {"r²SCAN+rVV10": [397, 386, 374], "r²SCAN": [381, 388, 384], "PBEsol": [383, 375, 366], "LDA": [411, 393, 373]}, "C23_C13_C12_GPa": {"r²SCAN+rVV10": [132, 137, 174], "r²SCAN": [135, 130, 164], "PBEsol": [133, 137, 171], "LDA": [140, 157, 192]}, "C44_C55_C66_GPa": {"r²SCAN+rVV10": [83, 83, 118], "r²SCAN": [81, 78, 114], "PBEsol": [77, 78, 113], "LDA": [81, 84, 120]}, "gap_eV": {"r²SCAN+rVV10": 3.7, "r²SCAN": 3.78, "PBEsol": 3.3, "LDA": 3.27, "HSE06": 4.79}, "lattice_constants_A": {"r²SCAN+rVV10": [5.23, 5.044, 5.091], "r²SCAN": [5.244, 5.055, 5.106], "PBEsol": [5.215, 5.033, 5.08], "LDA": [5.171, 4.999, 5.041]}, "what_explains_them_in_r²SCAN+rVV10": {"angles_deg": [88.3, 88.5, 88.6], "volume_per_cation_site_A3": 33.54, "density_g_per_cm3": 6.069, "by_element": {"Y": {"coordination": 6.4, "bond_A": 2.245, "bader_charge_e": 2.23, "mean_born_charge_e": 4.0, "shift_against_O_pm_per_MV_per_cm": 1.25, "shift_against_O_pm_per_percent_of_strain": -2.14}, "Zr": {"coordination": 6.7, "bond_A": 2.131, "bader_charge_e": 2.68, "mean_born_charge_e": 5.34, "shift_against_O_pm_per_MV_per_cm": 0.98, "shift_against_O_pm_per_percent_of_strain": -1.39}, "O": {"coordination": 3.4, "bond_A": 2.134, "bader_charge_e": -1.35, "mean_born_charge_e": -2.67}}, "mean_stress_in_the_plane_GPa": -7.6, "anions'_mean_polar_shift_A": 0.278, "vacancies'_and_guest_anions'_sites": [{"what": "anion vacancy", "bonded_sites": ["Y", "Zr", "Zr"], "nearest_dopant_A": 2.0}], "effective_polar_frequency_per_cm": 308, "ions'_part_of_the_permittivity_33": {"linear": 23.4, "between fields of ±1 MV/cm": 23.4}, "with_the_ions_clamped": {"e33_C_per_m2": 0.62, "C33_GPa": 438}, "ions'_part_of_e33_C_per_m2": {"linear": -2.67, "between strains of ±0.5%": -2.67}}}, "tetragonal (P4₂/nmc)": {"orientation": "It has its fourfold axis at about 55° to the film's normal.", "mean_static_permittivity": {"r²SCAN+rVV10": 36.1, "r²SCAN": 41.1, "PBEsol": 37.9, "LDA": 35.3}, "static_permittivity_normal_to_the_film": {"r²SCAN+rVV10": 43.3, "r²SCAN": 50.8, "PBEsol": 44.5, "LDA": 42.2}, "static_permittivity's_principal_values": {"r²SCAN+rVV10": [20.4, 35.4, 52.5], "r²SCAN": [20.0, 37.8, 65.5], "PBEsol": [21.9, 37.7, 54.0], "LDA": [23.3, 32.9, 49.7]}, "mean_optical_permittivity": {"r²SCAN+rVV10": 5.02, "r²SCAN": 4.97, "PBEsol": 5.47, "LDA": 5.52}, "gap_eV": {"r²SCAN+rVV10": 4.55, "r²SCAN": 4.57, "PBEsol": 4.01, "LDA": 3.91, "HSE06": 5.66}, "lattice_constants_A": {"r²SCAN+rVV10": [5.192, 5.077, 5.087], "r²SCAN": [5.228, 5.095, 5.106], "PBEsol": [5.176, 5.067, 5.077], "LDA": [5.096, 5.02, 5.031]}, "share_of_Hf_and_Zr_with_eight_bonds_of_those_that_vacancies_allow": {"r²SCAN+rVV10": 0.91, "r²SCAN": 0.76, "PBEsol": 0.91, "LDA": 0.99}, "what_explains_them_in_r²SCAN+rVV10": {"angles_deg": [88.0, 89.0, 88.7], "volume_per_cation_site_A3": 33.49, "density_g_per_cm3": 6.078, "by_element": {"Y": {"coordination": 7.7, "bond_A": 2.308, "bader_charge_e": 2.26, "mean_born_charge_e": 4.0, "shift_against_O_pm_per_MV_per_cm": 1.24}, "Zr": {"coordination": 6.7, "bond_A": 2.15, "bader_charge_e": 2.69, "mean_born_charge_e": 5.41, "shift_against_O_pm_per_MV_per_cm": 1.51}, "O": {"coordination": 3.4, "bond_A": 2.158, "bader_charge_e": -1.35, "mean_born_charge_e": -2.7}}, "mean_stress_in_the_plane_GPa": -3.2, "anions'_mean_tetragonal_shift_along_a_b_c_A": [0.22, 0.01, 0.03], "vacancies'_and_guest_anions'_sites": [{"what": "anion vacancy", "bonded_sites": ["Zr", "Zr", "Zr", "Zr"], "nearest_dopant_A": 4.0}], "effective_polar_frequency_per_cm": 244, "ions'_part_of_the_permittivity_33": {"linear": 37.7, "between fields of ±1 MV/cm": 38.0}}}, "monoclinic (P2₁/c)": {"not_found": "It relaxed to a structure nearer to the tetragonal phase. It ended 0.16 Å rms from the pure tetragonal phase, with 0 atoms over 0.7 Å from its sites, and 14% of the way to the polar phase."}}, "changes": {"from": "ZrO2 with Y on 6.25% of the cation sites and compensating vacancies on 1.56% of the O sites, as a (111) film at 0% biaxial strain", "the polar phase's static permittivity normal to the film": {"r²SCAN+rVV10": -0.2, "r²SCAN": -0.1, "PBEsol": -0.2, "LDA": -0.2, "methods_agree_on_the_sign": "too close to tell"}, "the polar phase's e33, in C/m²": {"r²SCAN+rVV10": -0.61, "r²SCAN": -0.48, "PBEsol": -0.58, "LDA": -0.81, "methods_agree_on_the_sign": "yes"}, "the polar phase's d33 with its plane clamped, in pm/V": {"r²SCAN+rVV10": -2.04, "r²SCAN": -2.11, "PBEsol": -2.09, "LDA": -2.28, "methods_agree_on_the_sign": "yes"}, "the tetragonal phase's static permittivity normal to the film, with its fourfold axis at about 55° to the film's normal": {"r²SCAN+rVV10": 3.7, "r²SCAN": 7.6, "PBEsol": 3.3, "LDA": 7.7, "methods_agree_on_the_sign": "yes"}}, "r²SCAN+rVV10_structure_of_the_polar_phase": {"cell_A": [[10.458, 0.136, 0.161], [0.108, 10.086, 0.161], [0.108, 0.136, 10.18]], "fractional_positions": {"Y": "0.9897 0.9979 0.9956; 0.7630 0.4859 0.7412", "Zr": "0.9852 0.9920 0.5016; 0.0169 0.7563 0.7525; 0.0180 0.7583 0.2511; 0.9845 0.4924 0.9997; 0.9865 0.4925 0.4968; 0.0143 0.2576 0.7507; 0.0176 0.2597 0.2524; 0.7640 0.9854 0.7477; 0.7673 0.9929 0.2530; 0.7429 0.7679 0.0179; 0.7353 0.7603 0.4974; 0.7655 0.4897 0.2503; 0.7342 0.2588 0.0023; 0.7345 0.2555 0.4976; 0.4870 0.9939 0.9954; 0.4849 0.9957 0.4964; 0.5003 0.7634 0.7428; 0.5144 0.7584 0.2491; 0.4867 0.4912 0.0038; 0.4872 0.4886 0.5025; 0.5154 0.2556 0.7532; 0.5154 0.2581 0.2516; 0.2593 0.9912 0.7493; 0.2650 0.9901 0.2468; 0.2345 0.7573 0.9995; 0.2323 0.7580 0.4983; 0.2652 0.4861 0.7493; 0.2662 0.4898 0.2516; 0.2327 0.2618 0.0047; 0.2340 0.2575 0.4997", "O": "0.8629 0.8510 0.8751; 0.8823 0.8488 0.6252; 0.8704 0.8554 0.3773; 0.8792 0.8509 0.1323; 0.9234 0.5961 0.8240; 0.8223 0.5916 0.5554; 0.9359 0.5862 0.3113; 0.8128 0.5873 0.0657; 0.8725 0.3453 0.8777; 0.8843 0.3511 0.6205; 0.8675 0.3554 0.3750; 0.8837 0.3571 0.1263; 0.9286 0.0856 0.7977; 0.8111 0.0821 0.5642; 0.9330 0.0902 0.3207; 0.8123 0.0937 0.0777; 0.6191 0.8594 0.8718; 0.6293 0.8906 0.6238; 0.6156 0.8916 0.3734; 0.6327 0.9006 0.1254; 0.5808 0.6456 0.5922; 0.6844 0.6617 0.3188; 0.5720 0.6580 0.0672; 0.6143 0.3891 0.8767; 0.6287 0.3813 0.6205; 0.6179 0.3943 0.3732; 0.6334 0.3929 0.1266; 0.6763 0.1457 0.8304; 0.5646 0.1545 0.5716; 0.6807 0.1590 0.3231; 0.5612 0.1604 0.0705; 0.3639 0.8562 0.8720; 0.3796 0.8550 0.6189; 0.3666 0.8539 0.3714; 0.3880 0.8548 0.1196; 0.4463 0.5892 0.8230; 0.3251 0.5938 0.5752; 0.4349 0.5898 0.3224; 0.3199 0.5908 0.0737; 0.3678 0.3549 0.8751; 0.3830 0.3521 0.6249; 0.3699 0.3558 0.3772; 0.3818 0.3534 0.1265; 0.4324 0.0828 0.8133; 0.3148 0.0886 0.5694; 0.4326 0.0884 0.3174; 0.3186 0.0877 0.0657; 0.1205 0.8849 0.8677; 0.1326 0.8931 0.6218; 0.1166 0.8938 0.3735; 0.1401 0.8879 0.1270; 0.1865 0.6530 0.8214; 0.0696 0.6555 0.5727; 0.1836 0.6569 0.3244; 0.0640 0.6613 0.0671; 0.1173 0.3936 0.8741; 0.1351 0.3931 0.6253; 0.1191 0.3926 0.3741; 0.1345 0.4021 0.1260; 0.1784 0.1548 0.8282; 0.0658 0.1597 0.5671; 0.1868 0.1595 0.3210; 0.0717 0.1698 0.0792"}}, "notes_on_the_results": {"doubts": ["In r²SCAN the tetragonal cell has distorted with the cell's own period, and only 76% of the Hf and Zr that could have eight bonds keep them. That can halve its permittivity. The other methods are in a less distorted form."]}, "run_times": ["one phase's search with PET-MAD, and its r²SCAN+rVV10 relaxations in our DFT code, 3 runs (95 atoms): 616 to 722 s each on 4 vCPUs (AMD EPYC).", "one phase's search with PET-MAD, and its r²SCAN+rVV10 relaxations in our DFT code, 3 runs (95 atoms): 904 to 1,061 s each on 8 vCPUs (AMD EPYC).", "one phase's r²SCAN+rVV10 relaxations in our DFT code as a clamped film, with starts and steps from PET-MAD, 3 runs (95 atoms): 208 to 573 s each on 8 vCPUs (AMD EPYC).", "r²SCAN+rVV10 relaxations and responses to fields and strains, for 2 phases, in our DFT code (95 atoms): 1,863 s on 16 vCPUs (AMD EPYC).", "the phases relaxed again in r²SCAN, in our DFT code, with steps from PET-MAD (95 atoms): 233 s on 8 vCPUs (AMD EPYC).", "r²SCAN relaxations and responses to fields and strains, for 2 phases, in our DFT code (95 atoms): 1,148 s on 16 vCPUs (AMD EPYC).", "the phases relaxed again in PBEsol, in our DFT code, with steps from PET-MAD (95 atoms): 237 s on 8 vCPUs (AMD EPYC).", "PBEsol relaxations and responses to fields and strains, for 2 phases, in our DFT code (95 atoms): 961 s on 16 vCPUs (AMD EPYC).", "the phases relaxed again in LDA, in our DFT code, with steps from PET-MAD (95 atoms): 190 s on 8 vCPUs (AMD EPYC).", "LDA relaxations and responses to fields and strains, for 2 phases, in our DFT code (95 atoms): 836 s on 16 vCPUs (AMD EPYC).", "HSE06 single points in our DFT code, with a search for lower electronic states (95 atoms): 17 s on one H200."]}